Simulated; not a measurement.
{"formula": "La2GaAl", "space_group": "Amm2", "property": "electric field gradients and quadrupole couplings", "method": {"name": "r²SCAN", "program": "dft", "known_error": "In our tests on 74 crystals, none a known magnet or with a U, 83 quadrupole couplings lay typically 10% from the measured ones, but small ones can be far off, and in four salts with nearly degenerate d orbitals Fe's Mössbauer splittings were mostly 1.6 to 3 times too large."}, "notes": ["The gradients are for atoms at rest. Vzz is the tensor's principal value of largest size. A coupling is the size of eQVzz/h, for the isotope's tabulated quadrupole moment Q (Stone, IAEA, INDC(NDS)-0833, 2021). A site's number counts its element's sites in the structure's order.", "The gradients are those of the magnetic state, whose order, uneven filling of the orbitals or slight distortion can give a site a gradient or an asymmetry that the structure's symmetry forbids. Where it makes a site's atoms differ, the largest is given. An NQR line leaves out the hyperfine field of that order, which would split it."], "caution": "Some of these results are doubtful; see the notes after them.", "structure": {"cell": {"a": 4.286, "b": 4.64, "c": 11.602}, "sites": [["La", "2a", 0, 0, 0], ["La", "2b", 0.5, 0, 0.2822], ["Ga", "2a", 0, 0, 0.7098], ["Al", "2b", 0.5, 0, 0.5796]], "relaxed_in": "r²SCAN", "starting_structure": "a calculated one from the Alexandria database"}, "values": {"sites": {"La1": {"Vzz_1e21_V_per_m2": 0.34, "asymmetry": 0.02, "isotope": "139La", "quadrupole_coupling_size_MHz": 1.68, "highest_NQR_line_MHz": 0.359}, "La2": {"Vzz_1e21_V_per_m2": -2.92, "asymmetry": 0.67, "isotope": "139La", "quadrupole_coupling_size_MHz": 14.5, "highest_NQR_line_MHz": 2.97}, "Ga": {"Vzz_1e21_V_per_m2": -0.96, "asymmetry": 0.36, "isotope": "69Ga", "quadrupole_coupling_size_MHz": 3.95, "highest_NQR_line_MHz": 2.02}, "Al": {"Vzz_1e21_V_per_m2": -0.56, "asymmetry": 0.92, "Vzz_axis": "along b", "isotope": "27Al", "quadrupole_coupling_size_MHz": 1.99, "highest_NQR_line_MHz": 0.534}}}, "ground_state": {"method": "r²SCAN", "program": "dft", "energy_above_hull_meV_per_atom": 21, "magnetic_order": "ferromagnetic", "kind_of_order_is_decided_in_this_method": false}, "notes_on_the_results": {"notes": ["By Löwdin's projections, Al's p orbital along the axis of Vzz holds 0.81 electrons, and the two across it 0.75 each on average. These counts move charge from anions to cations, so they compare only between sites with like neighbours, and to about 0.03 electron. In our tests an imbalance of under 0.2 electron followed the gradient poorly.", "At La1, La2 and Ga, a coarser mesh of k-points may change the gradient by up to a quarter, or by 0.04 × 10²¹ V/m² where it is small.", "Where the asymmetry is near 1, Vzz's sign and axis say little.", "The remaining notes are on the crystal's structure and ground state.", "The magnetic order is undecided, since the lowest states are too close to rank with confidence. DFT often gives a metal weak moments that the real one lacks, so this one's may not be real."]}, "run_times": {"this_property": ["r²SCAN single point with electric field gradients, 2 runs (4 atoms, spin-polarised): 80 s (3,456 k-points) and 3.1 min (8,960 k-points) on 16 vCPUs (AMD EPYC).", "r²SCAN single point (4 atoms, 1,760 k-points, spin-polarised): 59 s on 16 vCPUs (AMD EPYC).", "Together these used 86 vCPU-minutes."]}}